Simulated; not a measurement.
{"formula": "V7Si", "space_group": "I4/mmm", "property": "electric field gradients and quadrupole couplings", "method": {"name": "r²SCAN", "program": "dft", "known_error": "In our tests on 74 crystals, none a known magnet or with a U, 83 quadrupole couplings lay typically 10% from the measured ones, but small ones can be far off, and in four salts with nearly degenerate d orbitals Fe's Mössbauer splittings were mostly 1.6 to 3 times too large."}, "notes": ["The gradients are for atoms at rest. Vzz is the tensor's principal value of largest size. A coupling is the size of eQVzz/h, for the isotope's tabulated quadrupole moment Q (Stone, IAEA, INDC(NDS)-0833, 2021). A site's number counts its element's sites in the structure's order.", "The gradients are those of the magnetic state, whose order, uneven filling of the orbitals or slight distortion can give a site a gradient or an asymmetry that the structure's symmetry forbids. Where it makes a site's atoms differ, the largest is given. An NQR line leaves out the hyperfine field of that order, which would split it."], "caution": "Some of these results are doubtful; see the notes after them.", "values": {"sites": {"V1": {"Vzz_1e21_V_per_m2": -5.54, "asymmetry": 0.0, "Vzz_axis": "along c", "isotope": "51V", "quadrupole_coupling_size_MHz": 6.96, "highest_NQR_line_MHz": 1.49}, "V2": {"Vzz_1e21_V_per_m2": 3.52, "asymmetry": 0.0, "Vzz_axis": "along c", "isotope": "51V", "quadrupole_coupling_size_MHz": 4.42, "highest_NQR_line_MHz": 0.947}, "V3": {"Vzz_1e21_V_per_m2": 1.54, "asymmetry": 0.75, "Vzz_axis": "at right angles to c", "isotope": "51V", "quadrupole_coupling_size_MHz": 1.94, "highest_NQR_line_MHz": 0.39}, "Si": {"Vzz_1e21_V_per_m2": 0.44, "asymmetry": 0.0}}}, "structure": {"cell": {"a": 4.212, "c": 11.91}, "sites": [["V", "2a", 0, 0, 0], ["V", "4e", 0, 0, 0.2507], ["V", "8g", 0, 0.5, 0.128], ["Si", "2b", 0, 0, 0.5]], "relaxed_in": "r²SCAN", "starting_structure": "a calculated one from the Alexandria database"}, "ground_state": {"method": "r²SCAN", "program": "dft", "energy_above_hull_meV_per_atom": null, "magnetic_order": "antiferromagnetic", "kind_of_order_is_decided_in_this_method": false}, "notes_on_the_results": {"notes": ["By Löwdin's projections, V1's d orbitals hold 4.04 electrons, and dxy + dx²−y² − (dxz + dyz)/2 − dz² is −0.16, with z along the axis of Vzz; V2's d orbitals hold 4.02 electrons, and dxy + dx²−y² − (dxz + dyz)/2 − dz² is +0.05, with z along the axis of Vzz; V3's d orbitals hold 4.01 electrons, and dxy + dx²−y² − (dxz + dyz)/2 − dz² is +0.09, with z along the axis of Vzz. These counts move charge from anions to cations, so they compare only between sites with like neighbours, and to about 0.03 electron. A positive imbalance makes Vzz more positive, but uneven p orbitals, which aren't counted, often outweigh it.", "At Si, a coarser mesh of k-points may change the gradient by up to a quarter, or by 0.04 × 10²¹ V/m² where it is small.", "The remaining notes are on the crystal's structure and ground state.", "The magnetic order is undecided, since the lowest states are too close to rank with confidence. DFT often gives a metal weak moments that the real one lacks, so this one's may not be real."]}, "run_times": {"this_property": ["r²SCAN single point with electric field gradients, 2 runs (8 atoms, spin-polarised): 7.1 min (1,944 k-points) and 16 min (4,000 k-points) on 4 vCPUs (Intel Xeon).", "r²SCAN single point (8 atoms, 864 k-points, spin-polarised): 6.2 min on 4 vCPUs (Intel Xeon).", "Together these used 2.0 vCPU-hours."]}}